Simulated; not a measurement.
{"formula": "NpPtSb", "space_group": "F-43m", "property": "altermagnetism and spin splitting", "method": {"name": "r²SCAN", "program": "dft", "known_error": "Its classing of a given order agreed with a second analysis for all 137 antiferromagnets in our tests, so it is as sure as the calculated order and structure."}, "notes": ["The values leave out spin–orbit coupling.", "The remaining notes are on the crystal's structure and ground state.", "A partly filled 5f shell has several states in r²SCAN, and a calculation can end in one that is up to 0.1 eV per atom above the lowest, with another gap and another ranking of the magnetic orders.", "The moments on neptunium are the spins alone, without the orbital moment, which opposes the spin and is usually as large or larger. The real moments on neptunium, and their order, may be quite different, or they may vanish.", "With spin–orbit coupling a gap in r²SCAN is usually too narrow, so it needn't be nearer the real one than the gap without.", "r²SCAN can choose the wrong magnetic order, or give one to a crystal that really has none."], "caution": "The crystal's structure or ground state is in some doubt; see the notes after the results.", "structure": {"cell": {"a": 6.69}, "sites": [["Np", "4a", 0, 0, 0], ["Pt", "4c", 0.25, 0.25, 0.25], ["Sb", "4b", 0.5, 0.5, 0.5]], "relaxed_in": "r²SCAN", "starting_structure": "a calculated one from the Open Quantum Materials Database"}, "values": {"is_altermagnet": false, "largest_spin_moment_within_a_sphere_μB": 3.6}, "ground_state": {"method": "r²SCAN", "program": "dft", "energy_above_hull_meV_per_atom": 0, "magnetic_order": "antiferromagnetic"}, "notes_on_the_results": {"notes": ["In the calculated order, spins are opposed in 2/3 of the Np–Np pairs at 4.73 Å and in none at 6.69 Å. The real crystal's pattern can be another.", "It isn't an altermagnet, since a translation takes one spin's atoms to the other's, which makes the two spins' bands the same at every k-point. None of the orders that were searched is one.", "The remaining notes are on the crystal's structure and ground state.", "Without spin–orbit coupling, a narrow gap in r²SCAN of a compound of Sb, Te, Hg or Tl can be too wide as well as too narrow."]}}